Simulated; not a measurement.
{"formula": "Ge(SO3)2", "space_group": "P2_1/c", "property": "point defect", "of": {"defect": "Si on Ge's site"}, "method": {"name": "r²SCAN supercell at one k-point, searched from several starting structures in PBEsol, relaxed in VASP, given its energies by single points in our DFT code, corrected for its size, and set against HSE06's band edges", "program": "VASP 6.6.1 for the supercells' structures, with our DFT code for their energies, our DFT code for the band edges and the permittivity, and pydefect 0.10.1 for the correction", "known_error": "This sort of defect wasn't checked systematically, but donors' levels deeper than 0.1 eV were 0.4 eV from measured ones on average, and anion vacancies' 0.6 eV; formation energies were 0.5 eV off for Schottky and Frenkel pairs, nearly all in halides, and a like calculation of neutral oxygen vacancies was 0.8 eV off. All those tests but the oxygen vacancies' had VASP's energies for the supercells, and not our DFT code's. The cells weren't relaxed again in our DFT code, which would usually change the energies only slightly."}, "notes": ["Charges from +2 to −2 were calculated, in a supercell of 72 atoms whose images lie 9.8 Å apart. There, at one mean-value k-point, away from Γ, VASP relaxed 18 defect structures with PBEsol, and then, with r²SCAN, the best at each charge that the defect held. A relaxation stops, often at its first step in the second functional, once it is predicted to gain under 4 meV more in the first or 8 meV in the second, and that gain is counted. One that runs out of steps may have up to 50 meV left. The size correction (after Kumagai and Oba) uses a static permittivity of 6.0 to 8.7 by axis.", "O₂ is taken as no richer than at 1000 K and 1 bar, and all else is at 0 K.", "An electron that might trap itself beside it wasn't sought. Only the nearest neighbours are listed, so longer bonds may be left out. HSE06 often makes so wide a gap too narrow, by a few tenths of an eV or, in the widest, by over 2 eV, so levels may lie further from one edge or both than is given, and one just inside the true gap may be missed. The edges' error also passes into the formation energies of charged states, and of those with a shallow or localised carrier.", "The remaining notes are on the crystal's structure and ground state.", "The gap in r²SCAN is typically 20 to 30% too narrow, by our tests."], "caution": "Some of these results are doubtful; see the notes after them.", "structure": {"cell": {"a": 4.907, "b": 6.643, "c": 8.67, "beta": 123.88}, "sites": [["Ge", "2a", 0, 0, 0], ["S", "4e", 0.32, 0.1866, 0.8086], ["O", "4e", 0.206, 0.0934, 0.2457], ["O", "4e", 0.2771, 0.1717, 0.9733], ["O", "4e", 0.3035, 0.7152, 0.5857]], "relaxed_in": "r²SCAN", "starting_structure": "a guess, made by putting other elements into another crystal's structure, and relaxing or resizing it with learned potentials"}, "values": {"host_band_gap_eV": 5.07, "stable_charges": [0], "further_charges_may_be_stable": true, "transition_levels": [], "formation_energy_with_fermi_level_at_valence_band_top_eV": {"0": 0.66}, "formation_energy_with_fermi_level_in_mid_gap_eV": 0.66, "growth_for_these_energies": {"favours_the_defect": "most", "chemical_potentials_from_elements_at_0_K_eV": {"Si": -5.8, "Ge": -2.19}, "in_equilibrium_with": ["the phases into which the crystal would decompose, in its place", "solid GeO₂ from the Materials Project", "solid SiO₂ from the Materials Project"]}}, "ground_state": {"method": "r²SCAN", "program": "our DFT code", "energy_above_hull_meV_per_atom": 32, "magnetic_order": "none"}, "notes_on_the_results": {"notes": ["Aligned by the mean electrostatic potential, HSE06's valence-band top lies 0.72 eV below r²SCAN's, and its conduction-band bottom 0.35 eV above r²SCAN's, whose gap is 4.00 eV with the supercell's settings. Unless it is said below, a deep level stays put while those edges move, so its depth changes by that edge's shift.", "The formation energies and levels are from single points in our DFT code with r²SCAN, at the same k-point, on the structures that VASP relaxed: the perfect cell's and the defect's at charges of +2, +1, 0, −1 and −2, and also as the trapped hole distorts it. The elements' energies are our DFT code's too, as the chemical potentials are. The structures, the spins, the orbitals that decide which states count and the relaxation that follows a capture are VASP's. So are r²SCAN's own gap and band edges above, and the energy by which the perfect crystal traps a carrier, which therefore compares only roughly with the energies here.", "At a charge of 0, it has 6 O at 1.79 Å, where Ge had 6 O at 1.89 Å. At a charge of −2, it has 6 O at 1.77 to 1.80 Å, where Ge had 6 O at 1.89 Å. At a charge of +1 the defect has the localised hole. 40% of its orbital is on one S, with 56% in all on three O nearby. The S's 3 bonds to O, of 1.55 Å, shorten by 0.08 Å. The S moves 0.23 Å relative to those neighbours.", "These energies put the crystal 32 meV per atom above its competing phases of other formulas, so it is taken as level with them, which narrows the chemical potentials' range or fixes them.", "The following capture's numbers are only for information, and aren't settled, since the energy of one of its two charges isn't. At a charge of +1 the defect can capture an electron from the conduction-band bottom, which frees 3.65 eV. The atoms then move, by 2.1 amu^½ Å in mass-weighted distance, and give 1.74 eV to phonons, so the emission peaks at 1.91 eV. Of that relaxation, 0.34 eV is the correction for the cell's size, mostly for the ions' polarisation beyond it. The motion and its forces are only those within the cell. By the forces that set off that motion, the phonons' mean energy is 95 meV, and so the Huang–Rhys factor is 18. That makes the band 0.96 eV wide at half its height in the cold, and 0.98 eV at 300 K. The two states' parabolas cross 0.53 eV up, which is the classical barrier to capture without light. Any error in HSE06's gap passes into these energies.", "At a charge of −2, but for the move of the conduction-band bottom to HSE06's, electrons are bound hardly more deeply than in the perfect crystal, if at all, and may lie on the host. So that charge isn't counted. A hole traps itself beside it by 1.40 eV, and in the perfect crystal by 1.32 eV, both by VASP, so the defect hardly binds it, and the energy and levels at a charge of +1 aren't counted. Whether a charge more negative than 0 is stable isn't known, since that turns on an energy that this method can't give.", "These numbers aren't settled, and are only for information. With the Fermi level at the valence-band top, the formation energy came out at −0.75 eV at a charge of +1, 5.58 eV at −1 and 9.23 eV at −2. A localised carrier's energy is from an orbital of the distorted cell without it, and moves with its band edge from r²SCAN to HSE06. Counted from the valence-band top, the runs put the level (+1/0) at 1.41 eV and the level (0/−2) at 4.28 eV."]}, "run_times": {"this_property": ["Our DFT code, r²SCAN single point (18 atoms, 48 k-points): 13 s on 4 vCPUs (Intel Xeon).", "Our DFT code, HSE06 single point with band energies (18 atoms, 24 k-points, bands at 1 k-point): 39 s on 16 vCPUs (AMD EPYC).", "Our DFT code, r²SCAN single point with band energies (18 atoms, 72 k-points, bands at 4 k-points): 13 s on 4 vCPUs (AMD EPYC).", "Our DFT code, r²SCAN DFPT Γ-point phonons, permittivity and Born charges with their ground state (18 atoms, 48 k-points, further k-points of its own for the field's response): 35 s on 16 vCPUs (AMD EPYC).", "pydefect, finite-size charge corrections, 24 runs: 2 to 5 s each on 4 vCPUs (AMD EPYC), summing to 77 s.", "Our DFT code, r²SCAN single point, 7 runs (72 atoms, 1 k-point): from 19 s to 60 s (spin-polarised, charged cell) on 4 vCPUs (Intel Xeon), summing to 3.6 min.", "Our DFT code, r²SCAN single point with band energies (18 atoms, 72 k-points, bands at 14 k-points): 17 s on 4 vCPUs (Intel Xeon).", "Its runs, timed or not, include those on the perfect crystal, and any on an element, but not those behind its hull of competing phases."]}}